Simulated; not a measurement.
{"formula": "Hf2Pd2Cu2InGa", "space_group": "P-4m2", "property": "Bader charges", "method": {"name": "r²SCAN, with Bader's analysis of the density", "program": "our DFT code", "known_error": "In our tests on over 100 crystals, our DFT code's and VASP's mean charges of an element differed by 0.01 e in the median, and by about 0.3 e at most, in perchlorates, where our DFT code's match a calculation with all the electrons."}, "notes": ["A Bader charge is not an oxidation state: in a salt it's usually smaller, and in an alloy it also counts how the atoms share the space.", "Our own script averages the atoms' charges, and gives any maximum of the density on a bond between two like atoms of a non-metal or metalloid to those atoms.", "Electrons between the atoms, as in an electride, count as an atom's unless the density has a maximum there.", "The values leave out spin–orbit coupling."], "structure": {"cell": {"a": 4.482, "c": 6.42}, "sites": [["Hf", "1a", 0, 0, 0], ["Hf", "1c", 0.5, 0.5, 0.5], ["Pd", "2g", 0, 0.5, 0.263], ["Cu", "2g", 0, 0.5, 0.7371], ["In", "1b", 0.5, 0.5, 0], ["Ga", "1d", 0, 0, 0.5]], "relaxed_in": "r²SCAN", "starting_structure": "a calculated one from the Open Quantum Materials Database"}, "values": {"mean_charges_e": {"Hf": 1.64, "Pd": -1.2, "Cu": -0.51, "In": 0.08, "Ga": 0.06}, "mean_basin_volumes_Å3": {"Hf": 13.6, "Pd": 19.6, "Cu": 14.8, "In": 17.9, "Ga": 14.9}}, "ground_state": {"method": "r²SCAN", "program": "our DFT code", "energy_above_hull_meV_per_atom": 56, "magnetic_order": "none"}, "run_times": {"this_property": ["Our DFT code, r²SCAN single point with Bader charges (8 atoms, 640 k-points): 42 s on 4 vCPUs (AMD EPYC)."]}}